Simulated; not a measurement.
{"property": "capture of carriers at a defect's level", "host": "zinc-blende BAs", "formula": "BAs", "space_group": "F-43m", "defect": "Bi on a site of B", "symbol": "Bi_B", "level": "(+1/0)", "series": ["Capture at the levels of Bi_B in zinc-blende BAs", "Capture at the (+1/0) level of Bi_B in zinc-blende BAs, alone and with a neighbouring defect", "Capture at the (+1/0) level of defects on a site of B in zinc-blende BAs", "Capture at the (+1/0) level of Bi on a cation's site, in several hosts"], "method": "Every value is calculated by DFT, and not measured, in our plane-wave PAW DFT code. Each is under its method's name: the screened hybrid HSE06; DD-r²SCAN, which is r²SCAN with a share of 1/ε∞ = 0.107 of unscreened exact exchange; the middle-range hybrid HISS; or plain r²SCAN, whose gap is too narrow. The cell has 216 sites, on r²SCAN's lattice, with a shifted 2×2×2 k-mesh and smooth cutoffs centred on 300 eV (HSE06 and HISS) and 360 eV (DD-r²SCAN and r²SCAN). The defect's runs and the band edges take large frozen cores for As. Each charge's start came from a search of many sites, shapes and spins in r²SCAN and HSE06. HSE06 relaxed those starts. To find two states that a downhill path joins, one charge's structure is then given the other charge and relaxed. Each method relaxed both states at those spins, and followed each along the line through the minima, with closed shells kept unpolarised. Lower electronic states were searched for at both minima's structures, and not at the other points. The points take a looser SCF tolerance than the default, which moved a test's energy by under 0.2 meV. Where the carrier leaves its orbital on the defect, the difference of the two curves is extended as a straight line. Levels have Kumagai and Oba's correction (Phys. Rev. B 89, 195205), and count from that method's own band edges. The ions beyond the cell are added, as a second vibration that a point charge displaces, to the relaxation energies, Huang–Rhys factors, light, barriers and cross-sections. Cross-sections follow Alkauskas, Yan and Van de Walle (Phys. Rev. B 90, 075202), on each method's anharmonic curves. All take HSE06's electron–phonon coupling with the bands within 26 meV of the edge, uncorrected for the cell's charge, and a point charge's Sommerfeld factor at HSE06's harmonic mean mass. That analysis is by our own code. There is no spin–orbit coupling, dispersion term, vibrational entropy or narrowing of the gap by vibrations.", "lab_check": {"result": "This kind missed most of the marks that were set before it was compared with measurements. Only its levels passed. The figures are HSE06's, mostly for Si, Ge and GaN, and no gate oxide or silicon nitride was checked.", "levels": "Passed in HSE06 and DD-r²SCAN, and missed in the other two. 55 of 57 were found, and missed by 0.13 eV on average (10% of the gap), and by up to 0.67. DD-r²SCAN's missed by 0.13, HISS's by 0.18 and r²SCAN's by 0.28. Differences within a host missed by 0.14 eV, which is 90% of their mean size, though those over 0.2 eV had the right sign in 93% of pairs. The only three in oxides (Ga₂O₃ and ZnO) were all about 0.4 eV too shallow (34 to 71% of their depth). HSE06's gaps of GaN and AlN are 8% too narrow, and the other hybrids' 5 to 16% too wide. Oxides' gaps may be further off.", "relaxation_energies": "Missed. 20 were too large by 0.17 eV on average (53% of the measured mean), as an offset and not a factor, and the other hybrids' were larger still. In GaN about 0.07 eV of that comes from how the measured ones are defined. Changes within a host were good to 28%, and those over 0.1 eV had the right sign in 96% of pairs. Ten phonon energies were 37% too low, largely as they leave out the ions beyond the cell.", "light": "Missed. All 16 energies were too low, by 0.45 eV on average (17%; DD-r²SCAN's missed by 12% and HISS's by 11%) and by up to 1.3 in ZnO, though changes over 0.2 eV within a host all had the right sign. Ten widths in GaN were within 11% on average, but their order was unreliable.", "cross_sections": "Missed badly. 30 of 44 got a value. The 16 that release under three times their relaxation energy were off by a median factor of 10, and by up to 10⁵. The other 14 were off by a median factor of about 6,000, and by up to 10¹⁰ or more, nearly all too low, as were all 7 at attractive centres.", "barriers": "Missed. The cross-sections' own had a value for only 11, which missed by 0.02 eV on average, or as much as their size. Of the 16 classical barriers on the curves, 8 were under 0.1 eV, and the rest were 0.12 to 2.3 eV. So a high barrier or a small cross-section here doesn't show that the real capture is slow."}, "known_error": "A random sample, of 69 levels of 25 defects, was repeated in HSE06 in a cell about twice as large, at one k-point. In gaps over 2 eV the levels moved by 0.3% of the gap on average, the relaxation energies by 1.5% of their mean and the barriers by 5% of theirs. In narrower gaps those were 1.3%, 7% and 27%, the last mostly in a few cases. Cross-sections typically moved under twofold, but at worst by over 10⁵ (in Ge). By the later, fuller set of those repeats, about one in nine distances between the minima, and one in seven Huang–Rhys factors, moved by 10% or more. Searching 26 crossings in all coordinates changed their barriers by about 20% of their mean, and lowered 5 by over 0.1 eV. In a small cell, VASP's HSE06 repeated 172 sums of the two relaxation energies to 0.3% of their mean in the wider gaps, and to 0.5% in the narrower. In one more it ended in another electronic state, and was 55% higher. A barrier that rests on an extended curve is rough. Searching 47 defects again, with three times the random moves, found a state that was over 0.1 eV lower at 5 of their 154 stable charges (3%), all in oxides.", "definitions": "Q is the mass-weighted distance along the straight line from the higher charge's minimum (x = 0) to the lower's (x = 1). A charge's relaxation energy is its energy at the other's structure above its own minimum. Its phonon energy is from the cell's curvature along Q about that minimum, and its Huang–Rhys factor counts the phonons in its relaxation. A barrier on the curves is the least classical energy at which the two states meet, with the carrier at its band's edge. Tunnelling or a crossing off the line can make a real activation energy far lower, and a repulsive centre's field adds to it. Marcus's is (released − λ)²/4λ, for the mean relaxation energy λ, where the two are within twofold. A capture is inverted if it releases more than the final charge's relaxation energy. Light's energies are vertical ones, between the level and that band's edge. They're given where they lie in the gap and both charges keep the carrier on the defect, and don't show that it glows. A width is at half height, for a Gaussian. It takes one vibration along the line for all those in the cell, and so is narrower than they would give wherever soft and stiff ones both take part. A cross-section is for direct capture by many phonons alone, into one final structure, and is the coefficient over √(3kT/m), with the density-of-states mass. It leaves out capture through excited or hydrogen-like states, other vibrations, Auger capture and light, so a real one can be far larger. The carrier is taken to be in its band, though many oxides trap holes by themselves. A host's atom between the sites, with an empty site beside it, has sometimes just swung aside by about 1 Å, with its bonds whole. A small v is a vacancy.", "band_gap_eV": {"HSE06": 1.83, "DD-r²SCAN": 1.88, "HISS": 2.15, "r²SCAN": 1.38}, "level_above_valence_band_eV": {"HSE06": 1.08, "DD-r²SCAN": 1.09, "HISS": 1.37, "r²SCAN": 0.76}, "distance_between_the_minima_u½Å": {"HSE06": 5.54, "DD-r²SCAN": 5.01, "HISS": 5.63, "r²SCAN": 3.38}, "longest_move_of_an_atom_Å": {"HSE06": 0.4, "DD-r²SCAN": 0.36, "HISS": 0.42, "r²SCAN": 0.25}, "states": [{"charge": 1, "net_spin_μB": 1, "structure_in_HSE06": "One Bi lies on a 4-fold site of B, with 4 As at 2.55 Å.", "relaxation_energy_eV": {"HSE06": 0.24, "DD-r²SCAN": 0.21, "HISS": 0.27, "r²SCAN": 0.12}, "phonon_energy_meV": {"HSE06": 9, "DD-r²SCAN": 10, "HISS": 10, "r²SCAN": 10}, "Huang_Rhys_factor": {"HSE06": 26.0, "DD-r²SCAN": 22.0, "HISS": 27.0, "r²SCAN": 12.0}}, {"charge": 0, "net_spin_μB": 0, "structure_in_HSE06": "One Bi lies on a 4-fold site of B, with 4 As at 2.57 to 2.68 Å and 3 B at 3.28 Å. Of the host's other atoms, these have drawn together: As–As from 3.38 to 2.81 Å, As–As from 3.38 to 2.81 Å and As–As from 3.38 to 2.81 Å.", "relaxation_energy_eV": {"HSE06": 0.1, "DD-r²SCAN": 0.08, "HISS": 0.13, "r²SCAN": 0.06}, "phonon_energy_meV": {"HSE06": 9, "DD-r²SCAN": 9, "HISS": 11, "r²SCAN": 7}, "Huang_Rhys_factor": {"HSE06": 11.0, "DD-r²SCAN": 9.6, "HISS": 12.0, "r²SCAN": 8.1}}], "electron_capture": {"reaction": "Bi_B(+1) + e⁻ → Bi_B(0)", "centre": "attractive", "energy_released_eV": {"HSE06": 0.75, "DD-r²SCAN": 0.79, "HISS": 0.78, "r²SCAN": 0.61}, "barrier_on_the_curves_eV": {"HSE06": "not found, as the level stops moving", "DD-r²SCAN": "not found, as the level stops moving", "HISS": "not found, as the level stops moving", "r²SCAN": "not found, as the level stops moving"}, "emitted_light_eV": {"HSE06": 0.65, "DD-r²SCAN": 0.71, "HISS": 0.65, "r²SCAN": 0.56}, "its_width_at_0_K_eV": {"DD-r²SCAN": 0.03, "r²SCAN": 0.04}, "absorbed_light_that_frees_the_carrier_eV": {"HSE06": 0.99, "DD-r²SCAN": 1.0, "HISS": 1.05, "r²SCAN": 0.73}, "no_cross_section": "The curves give none."}, "hole_capture": {"reaction": "Bi_B(0) + h⁺ → Bi_B(+1)", "centre": "neutral", "energy_released_eV": {"HSE06": 1.08, "DD-r²SCAN": 1.09, "HISS": 1.37, "r²SCAN": 0.76}, "barrier_on_the_curves_eV": {"HSE06": 1.42, "DD-r²SCAN": 1.45, "HISS": "over 2.5", "r²SCAN": 0.56}, "emitted_light_eV": {"HSE06": 0.83, "DD-r²SCAN": 0.88, "HISS": 1.1, "r²SCAN": 0.64}, "its_width_at_0_K_eV": {"HSE06": 0.12, "DD-r²SCAN": 0.12, "HISS": 0.13, "r²SCAN": 0.1}, "absorbed_light_that_frees_the_carrier_eV": {"HSE06": 1.18, "DD-r²SCAN": 1.17, "HISS": 1.5, "r²SCAN": 0.82}, "doubts_on_the_cross_section": "In HSE06 the capture releases over three times its relaxation energy, where one vibration gives far too little, and other routes usually take over.", "direct_multiphonon_cross_section_at_300_K_cm²": {"HSE06": "under 1e-24", "DD-r²SCAN": "under 1e-24", "HISS": "under 1e-24", "r²SCAN": "under 1e-24"}, "in_HSE06": {"coupling_eV_per_u½Å": 0.0, "coupling_taken_at": "Bi_B(+1)", "Sommerfeld_factor_at_300_K": 1.0}}, "agreement_between_methods": {"the_level_lies": {"in the gap's upper half": "HSE06, DD-r²SCAN, HISS and r²SCAN"}, "the_electron's_capture_is": {"inverted": "HSE06, DD-r²SCAN, HISS and r²SCAN"}, "the_hole's_capture_is": {"inverted": "HSE06, DD-r²SCAN, HISS and r²SCAN"}, "range_of_λ_among_the_hybrids_as_percent_of_its_mean": 30}, "atoms_in_HSE06": {"orbital_that_takes_the_carrier": "By Löwdin's projections at x = 0.5 and one k-point, which can make like atoms differ, it has 21% on As1 (mostly p), 13% on Bi1 (mostly s), 9% on As2 (mostly p), 9% on As3 (mostly p) and 9% on As4 (mostly p), and 6% on the half of the atoms that is furthest from the defect.", "bonds_and_near_distances_that_change_most_Å_from_+1_to_0": ["As7–As1 3.081 → 2.809", "As5–As1 3.081 → 2.810", "As6–As1 3.080 → 2.809", "As1–Bi1 2.552 → 2.684", "As2–Bi1 2.552 → 2.574", "As3–Bi1 2.552 → 2.574"], "columns": "atom | place at x = 0, in Å from the defect's middle | move to x = 1, in Å | moments at x = 0 and 1, in μB", "nearest_atoms": ["Bi1 | 0.00 0.00 0.00 | 0.16 -0.15 -0.16 | 0.05 0.00", "As1 | 1.47 -1.47 -1.47 | 0.23 -0.23 -0.23 | 0.12 0.00", "As2 | 1.47 1.47 1.47 | -0.08 -0.03 -0.03 | 0.12 0.00", "As3 | -1.47 -1.47 1.47 | 0.03 0.08 -0.03 | 0.12 0.00", "As4 | -1.47 1.47 -1.47 | 0.03 -0.03 0.08 | 0.12 0.00", "As5 | 3.64 -3.64 -1.20 | 0.01 -0.01 0.01 | 0.01 0.00", "As6 | 3.64 -1.20 -3.64 | 0.01 0.01 -0.01 | 0.01 0.00", "As7 | 1.20 -3.64 -3.64 | -0.01 -0.01 -0.01 | 0.01 0.00"]}, "curves_in_HSE06": {"columns": "x | Q in u½Å | the cell's energy in eV above its own minimum, of Bi_B(+1) | of Bi_B(0). Brackets mark a point that the curve leaves out, as one charge's electrons are changing their state there or before it, and a dash one that wasn't obtained.", "points": ["-1.91 | -10.57 | 2.606 | 2.343", "-1.47 | -8.14 | 1.415 | 1.304", "-1.04 | -5.76 | 0.623 | 0.639", "-0.75 | -4.14 | 0.287 | 0.365", "0.00 | 0.00 | 0.000 | 0.101", "0.25 | 1.39 | 0.016 | 0.073", "0.50 | 2.77 | 0.057 | 0.044", "0.75 | 4.16 | 0.126 | 0.015", "1.00 | 5.54 | 0.243 | 0.000", "1.75 | 9.68 | 1.062 | 0.316", "1.99 | 11.01 | 1.513 | 0.620", "2.39 | 13.24 | 2.478 | 1.410", "2.80 | 15.53 | (3.733) | 2.587"]}, "host_crystal": {"primitive_cell_Å": ["2.3922 -2.3922 0.0000", "-2.3922 0.0000 -2.3922", "2.3922 2.3922 0.0000"], "supercell_matrix": [[-3, 0, 3], [-3, 0, -3], [-3, -6, -3]], "nearest_image_Å": 14.4, "means_over_directions_in_r²SCAN": {"optical_permittivity": 9.33, "static_permittivity": 9.39, "mean_longitudinal_optical_phonon_meV": 87}, "masses_of_one_band_and_valley_in_HSE06": {"electron": {"density_of_states": 0.35, "harmonic_mean": 0.28}, "hole": {"density_of_states": 0.47, "harmonic_mean": 0.22}}}, "notes_on_the_results": {"notes_with_values_in_HSE06_unless_they_name_another_method": ["In HSE06, DD-r²SCAN, HISS and r²SCAN the level stops moving along the line before it reaches the conduction band. An excited state, which an extended curve may follow, or other motions could still take it there, so this doesn't show that electrons are captured slowly."]}, "run_times": ["HSE06 relaxation and search for lower electronic states in our DFT code, 3 runs (216 atoms): 35 to 46 s each on one H100.", "HSE06 in our DFT code: both charges' relaxations, the points of both curves, and the searches for lower electronic states (216 atoms): 271 s on one H100.", "HSE06 relaxation of the perfect supercell, and band edges in the primitive cell, in our DFT code (216 atoms): 12 s on one H200.", "HSE06 electron–phonon couplings with the band edges in our DFT code (216 atoms): 149 s on one H100.", "DD-r²SCAN in our DFT code: both charges' relaxations, the points of both curves, and the searches for lower electronic states (216 atoms): 442 s on one H100.", "DD-r²SCAN relaxation of the perfect supercell, and band edges in the primitive cell, in our DFT code (216 atoms): 22 s on one H200.", "HISS in our DFT code: both charges' relaxations, the points of both curves, and the searches for lower electronic states (216 atoms): 289 s on one H100.", "HISS relaxation of the perfect supercell, and band edges in the primitive cell, in our DFT code (216 atoms): 29 s on one H200.", "r²SCAN in our DFT code: both charges' relaxations, the points of both curves, and the searches for lower electronic states (216 atoms): 2,064 s on 32 vCPUs (AMD EPYC 9755).", "r²SCAN relaxation of the perfect supercell, and band edges in the primitive cell, in our DFT code (216 atoms): 34 s on 32 vCPUs (AMD EPYC)."]}